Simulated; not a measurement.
{"formula": "Au2GeSb", "space_group": "Pmmn", "property": "relaxed structure and formation energy", "method": {"name": "r²SCAN", "program": "dft", "known_error": "On compounds other than oxides and halides in our tests, it missed measured formation enthalpies by 0.06 eV per atom and volumes by 1.6% on average. Its competing phases and elements may have used any of our builds. Put on one zero, their energies agreed within 0.13 meV per atom in nine of ten, but about one magnetic run in fifty ended in another state."}, "notes": ["A learned potential took the relaxation's first steps, and DFT finished it. No distortion of lower symmetry was looked for, except any that an order of spins or orbitals brings, so the crystal may be unstable against one.", "The values with spin–orbit coupling rest on a further run, with no atom moved. All the others leave it out.", "The hull is built from a list of measured and predicted phases of these elements, in the same method. Most of those were relaxed by a learned potential and then loosely by DFT, which in a few left the potential's cell as it was.", "In our tests the cohesive energies of 22 transition metals missed by 0.4 eV per atom on average, and a compound carries its elements' errors in proportion.", "The states at the Fermi level are averaged over about 0.1 eV.", "The formation energy is relative to fcc Au, diamond Ge and rhombohedral Sb.", "Our list of phases has no other structure of this formula, so none was compared."], "structure": {"origin_choice": 2, "cell": {"a": 4.202, "b": 5.577, "c": 7.409}, "sites": [["Au", "4e", 0.25, 0.5027, 0.2282], ["Ge", "2a", 0.25, 0.25, 0.9183], ["Sb", "2b", 0.25, 0.75, 0.5863]], "relaxed_in": "r²SCAN", "before_relaxation": {"source": "a calculated one from the Alexandria database", "space_group": "Pmmn", "origin_choice": 2, "cell": {"a": 4.282, "b": 5.634, "c": 7.419}, "sites": [["Au", "4e", 0.25, 0.5027, 0.2309], ["Ge", "2a", 0.25, 0.25, 0.9171], ["Sb", "2b", 0.25, 0.75, 0.5873]]}}, "values": {"formation_energy_eV_per_atom": 0.077, "energy_above_hull_meV_per_atom": 112, "cohesive_energy_eV_per_atom": 3.24, "band_gap_eV": 0.0, "states_at_fermi_level_per_eV_per_atom": 0.4, "unenhanced_sommerfeld_coefficient_mJ_per_K2_per_mol_of_atoms": 0.95, "density_g_per_cm3": 11.25, "volume_Å3_per_atom": 21.7, "magnetic_order": "none", "formation_energy_with_spin_orbit_eV_per_atom": 0.068, "band_gap_with_spin_orbit_eV": 0.0, "states_at_fermi_level_with_spin_orbit_per_eV_per_atom": 0.41, "dimensions_of_bonding": 3, "is_polar": false, "nearest_neighbours_Å": {"Au–Ge": 2.69, "Au–Sb": 2.88}, "neighbours": {"Au": "3 Ge (1 at 2.69 and 2 at 2.74 Å), 2 Au at 2.76 and 2.82 Å and 3 Sb (2 at 2.88 and 1 at 2.99 Å)", "Ge": "6 Au (2 at 2.69 and 4 at 2.74 Å)", "Sb": "6 Au (4 at 2.88 and 2 at 2.99 Å)"}, "shortest_distances_of_other_pairs_Å": {"Ge–Ge": 3.7, "Sb–Sb": 3.72, "Ge–Sb": 3.72}, "lowest_mixture_of_other_formulas": [{"formula": "AuGeSb", "space_group": "C2", "share_of_atoms": 0.75, "formation_energy_eV_per_atom": -0.046, "structure_is_by_analogy": true}, {"formula": "Au", "share_of_atoms": 0.25}], "energy_above_that_mixture_meV_per_atom": 112}, "notes_on_the_results": {"notes": ["No lower state came from starting with parallel or opposed spins."]}, "run_times": {"relaxation_and_ground_state": ["The learned potential PET-MAD, first guess at the structure, which DFT may not use (8 atoms): 11 s on 4 vCPUs (AMD EPYC).", "r²SCAN single point, 9 runs (8 atoms): from 10 s (240 k-points, light settings) to 27 s (540 k-points) on 4 vCPUs (AMD EPYC), summing to 2.3 min.", "r²SCAN single point, 4 runs (16 atoms, spin-polarised, light settings): from 14 s (100 k-points) to 20 s (120 k-points) on 16 vCPUs (AMD EPYC), summing to 67 s.", "r²SCAN relaxation, 2 runs (8 atoms): 11 s (224 k-points, 6 steps) and 14 s (540 k-points, 5 steps) on 16 vCPUs (AMD EPYC).", "r²SCAN single point with band energies (8 atoms, 280 k-points, bands at 240 k-points): 11 s on 16 vCPUs (AMD EPYC).", "r²SCAN single point with density of states (8 atoms, 120 k-points, 960-point k-mesh for the density of states): 27 s on 4 vCPUs (AMD EPYC).", "r²SCAN+SOC single point with density of states (8 atoms, 120 k-points, 960-point k-mesh for the density of states): 28 s on 16 vCPUs (AMD EPYC).", "Together these used 47 vCPU-minutes."]}}